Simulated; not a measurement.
{"formula": "Ti2TaNb8", "space_group": "C2/m", "property": "Bader charges", "method": {"name": "r²SCAN, with Bader's analysis of the density", "program": "our DFT code", "known_error": "In our tests on over 100 crystals, our DFT code's and VASP's mean charges of an element differed by 0.01 e in the median, and by about 0.3 e at most, in perchlorates, where our DFT code's match a calculation with all the electrons."}, "notes": ["Sites are numbered by element in the order of the structure's list, and are given only where an element's atoms differ by 0.05 e or more.", "A Bader charge is not an oxidation state: in a salt it's usually smaller, and in an alloy it also counts how the atoms share the space.", "Our own script averages the atoms' charges, and gives any maximum of the density on a bond between two like atoms of a non-metal or metalloid to those atoms.", "Electrons between the atoms, as in an electride, count as an atom's unless the density has a maximum there.", "The values leave out spin–orbit coupling."], "structure": {"cell": {"a": 13.585, "b": 4.735, "c": 7.066, "beta": 120.25}, "sites": [["Ti", "4i", 0.2691, 0, 0.3517], ["Ta", "2a", 0, 0, 0], ["Nb", "4i", 0.0944, 0, 0.463], ["Nb", "4i", 0.1802, 0, 0.8981], ["Nb", "4i", 0.3663, 0, 0.8238], ["Nb", "4i", 0.4603, 0, 0.2802]], "relaxed_in": "r²SCAN", "starting_structure": "a calculated one from the Alexandria database"}, "values": {"mean_charges_e": {"Ti": 0.89, "Ta": -0.29, "Nb": -0.19}, "charges_of_unlike_sites_e": {"Nb1": -0.24, "Nb2": -0.2, "Nb3": -0.2, "Nb4": -0.1}, "mean_basin_volumes_Å3": {"Ti": 12.3, "Ta": 19.8, "Nb": 19.0}}, "ground_state": {"method": "r²SCAN", "program": "our DFT code", "energy_above_hull_meV_per_atom": 29, "magnetic_order": "none"}, "run_times": {"this_property": ["Our DFT code, r²SCAN single point with Bader charges (11 atoms, 525 k-points): 24 s on 16 vCPUs (AMD EPYC)."]}}